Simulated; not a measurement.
{"formula": "MgGaAlO4", "space_group": "P4_122", "property": "band gap under pressure", "method": {"name": "r²SCAN, from cells of slightly less and more volume with the shape and atoms relaxed, at 0 K", "program": "dft", "known_error": "In our tests of r²SCAN on nine mostly stiff crystals without moments, the gap's dE/d ln V was on average 1.0 eV from the measured one and its dE/dP 7 meV per GPa, though a soft crystal's error per GPa can be many times that."}, "notes": ["The remaining notes are on the crystal's structure and ground state.", "The gap in r²SCAN is typically 20 to 30% too narrow, by our tests."], "caution": "The crystal's structure or ground state is in some doubt; see the notes after the results.", "structure": {"cell": {"a": 5.811, "c": 8.202}, "sites": [["Mg", "4c", 0.2501, 0.2501, 0.375], ["Ga", "4a", 0, 0.2557, 0], ["Al", "4b", 0.5, 0.2559, 0], ["O", "8d", 0.0301, 0.258, 0.7579], ["O", "8d", 0.2581, 0.4798, 0.9835]], "relaxed_in": "r²SCAN", "starting_structure": "a calculated one from the Open Quantum Materials Database"}, "values": {"gap_slope_with_pressure_meV_per_GPa": 44.9, "gap_slope_with_log_volume_eV": -8.69, "least_direct_gap_slope_with_log_volume_eV": -8.69, "hydrostatic_bulk_modulus_GPa": 193}, "ground_state": {"method": "r²SCAN", "program": "dft", "energy_above_hull_meV_per_atom": 30, "band_gap_eV": 4.85, "magnetic_order": "none"}, "notes_on_the_results": {"notes": ["With 2% less and more volume (steps of 0.02 in ln V), and the shape and atoms relaxed, the pressure changes by +4.02 and −3.70 GPa, which is a bulk modulus of 193 GPa. Each 1% of volume changes a by 0.33% and c by 0.33%.", "The r²SCAN gap changes by +175 meV when squeezed and by −172 meV when stretched, so dE/d ln V is −8.69 eV and dE/dP is 44.9 meV per GPa.", "The gap stays direct, so the least direct gap has nearly the same slope.", "The remaining notes are on the crystal's structure and ground state.", "The crystal lies 30 meV per atom above another structure of this formula, one from OQMD in space group P4_122 too but with its atoms arranged differently."]}, "run_times": {"this_property": ["r²SCAN relaxation in a fixed cell, 5 runs (28 atoms, 150 k-points): from 12 s (1 step) to 24 s (4 steps) on 16 vCPUs (AMD EPYC), summing to 88 s.", "r²SCAN single point with band energies, 3 runs (28 atoms, 36 k-points, bands at 15 k-points): 16 to 18 s each on 4 vCPUs (AMD EPYC), summing to 51 s.", "Together these used 27 vCPU-minutes."]}}